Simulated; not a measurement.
{"formula": "Cs2CaMnI6", "space_group": "P-3m1", "property": "effective masses", "method": {"name": "r²SCAN+U+rVV10 without spin–orbit coupling or phonons, as the bare bands' conductivity masses, averaged over each edge's carriers at 300 K", "program": "The DFT code and BoltzTraP2 26.3.1", "known_error": "We have no test on magnets, whose masses depend strongly on the functional and the U."}, "notes": ["A carrier's mass is the harmonic mean over directions.", "The distance to the next band is the least at one k-point, among the states within 0.1 eV of the edge.", "The masses are averaged over magnetic domains.", "Spin–orbit coupling on its heavy atoms can change the masses markedly.", "The moments are held in their order, which a real crystal may have lost at 300 K. Another order, even of nearly the same energy, can halve or double a heavy mass.", "These masses can depend strongly on the U, and with the same U two codes differed by a quarter in one of our tests. Real carriers in such a crystal may hop as small polarons, which are left out.", "The remaining notes are on the crystal's structure and ground state.", "In our tests on five chlorides and bromides, the gap in r²SCAN with a U was up to 1.5 eV too narrow.", "With spin–orbit coupling a gap in r²SCAN+U+rVV10 is usually too narrow, so it needn't be nearer the real one than the gap without.", "r²SCAN+U+rVV10 can choose the wrong magnetic order, or give one to a crystal that really has none."], "caution": "The crystal's structure or ground state is in some doubt; see the notes after the results.", "structure": {"cell": {"a": 8.252, "c": 7.152}, "sites": [["Cs", "2d", "1/3", "2/3", 0.255], ["Ca", "1a", 0, 0, 0], ["Mn", "1b", 0, 0, 0.5], ["I", "6i", 0.1686, 0.8314, 0.7343]], "relaxed_in": "r²SCAN+U+rVV10 (U = 1.7 eV on Mn)", "starting_structure": "a calculated one from the Alexandria database"}, "values": {"electron_mass_mₑ": 2.4, "electron_masses_by_direction_mₑ": {"in the ab plane": 1.9, "along c": 5.9}, "electron_density_of_states_mass_mₑ": 1.9, "effective_density_of_conduction_states_at_300_K_per_cm3": 6.5e+19, "distance_to_the_next_conduction_band_of_its_spin_eV": 0.26, "hole_mass_mₑ": 1.3, "hole_masses_by_direction_mₑ": {"in the ab plane": 0.93, "along c": 15}, "hole_density_of_states_mass_mₑ": 3.1, "effective_density_of_valence_states_at_300_K_per_cm3": 1.4e+20, "distance_to_the_next_valence_band_of_its_spin_eV": 0.1}, "ground_state": {"method": "r²SCAN+U+rVV10", "program": "dft", "energy_above_hull_meV_per_atom": 13, "magnetic_order": "antiferromagnetic"}, "notes_on_the_results": {"notes": ["The magnetic cell is twice as large as the crystal's primitive cell. That folds the bands, so the next band can be the same one, brought from another wavevector.", "The remaining notes are on the crystal's structure and ground state.", "The spins lie 7.2 Å or more apart and hardly couple, so they would be paramagnetic at all but the lowest temperatures.", "The ground state's band edges weren't searched for again with spin–orbit coupling, so its gap with that may be too wide."]}, "run_times": {"this_property": ["r²SCAN+U+rVV10 single point with band energies, 6 runs (20 atoms, 72 k-points, spin-polarised): from 58 s (bands at 21 k-points) to 6.4 min (bands at 320 k-points) on 16 vCPUs, summing to 21 min.", "BoltzTraP2, band interpolation and Boltzmann transport (20 atoms, 20 bands, 455 irreducible k-points): 10 s on 4 vCPUs (Intel Xeon).", "Together these used 5.7 vCPU-hours."]}}